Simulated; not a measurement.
{"series": "Capture at the levels of Ga_Al–Ga_Al in α-Al₂O₃", "what_changes": "the charge", "about": "These values are gathered from the members' own records, and the series may have further members that aren't given here. A pair of members is compared in the methods that have both. The methods disagree on it if two put it in opposite orders, each by more than any stated margin, and it's otherwise too close to tell if one is within that margin. Signs are counted likewise. A percentage is null where the mean size is within the margin. Agreement between methods doesn't show that they're right.", "quantities": [{"quantity": "the level above the valence band, in eV", "methods_and_checks": ["DFT, in supercells of 120 to 224 sites, with the screened hybrid HSE06, r²SCAN with 1/ε∞ of exact exchange (DD-r²SCAN), the middle-range hybrid HISS and plain r²SCAN. Each has its own band edges and its own curves, along the line between the two charges' minima. A small v is a vacancy. HSE06's levels passed their lab check, missing 55 measured ones, mostly in Si, Ge and GaN, by 0.13 eV on average (10% of the gap), while HISS's and r²SCAN's failed it. HSE06's differences within a host missed by 0.14 eV, nearly their own mean size, its only three in oxides were about 0.4 eV too shallow, and no gate oxide or silicon nitride was checked."], "members": [{"member": "(+1/0)", "DD-r²SCAN": 1.22, "HISS": 0.7}, {"member": "(0/-1)", "note": "-1 is never the stable charge.", "HSE06": 7.79, "DD-r²SCAN": 9.08, "HISS": 8.66, "r²SCAN": 6.97}, {"member": "(-1/-2)", "note": "-1 is never the stable charge.", "HSE06": 7.16, "DD-r²SCAN": 8.41, "HISS": 7.89, "r²SCAN": 6.43}]}, {"quantity": "the mean of the two charges' relaxation energies, in eV", "methods_and_checks": ["DFT, in supercells of 120 to 224 sites, with the screened hybrid HSE06, r²SCAN with 1/ε∞ of exact exchange (DD-r²SCAN), the middle-range hybrid HISS and plain r²SCAN. Each has its own band edges and its own curves, along the line between the two charges' minima. A small v is a vacancy. These missed their lab check: 20 in HSE06, mostly in GaN, were too large by 0.17 eV on average (53% of their mean), as an offset and not a factor, though changes within a host were good to 28%."], "members": [{"member": "(+1/0)", "note": "HSE06's, DD-r²SCAN's and HISS's rest on an extended curve.", "HSE06": 1.4, "DD-r²SCAN": 1.65, "HISS": 1.64}, {"member": "(0/-1)", "note": "-1 is never the stable charge. HSE06's, DD-r²SCAN's, HISS's and r²SCAN's rest on an extended curve.", "HSE06": 1.76, "DD-r²SCAN": 2.07, "HISS": 2.11, "r²SCAN": 1.62}, {"member": "(-1/-2)", "note": "-1 is never the stable charge. r²SCAN's rests on an extended curve.", "HSE06": 1.62, "DD-r²SCAN": 1.79, "HISS": 1.83, "r²SCAN": 1.56}], "agreement": {"margin": 0.03, "all methods": {"on_each_member's_sign": {"agree": 3, "disagree": 0}, "on_each_pair's_order": {"agree": 3, "disagree": 0}}, "DD-r²SCAN against HSE06": {"on_each_member's_sign": {"agree": 3, "disagree": 0}, "on_each_pair's_order": {"agree": 3, "disagree": 0}, "mean_difference": 0.243, "mean_absolute_difference_as_percent_of_the_mean_size": 15.3, "mean_absolute_difference_in_changes_between_members_as_percent_of_their_mean_size": 38.9}, "HISS against HSE06": {"on_each_member's_sign": {"agree": 3, "disagree": 0}, "on_each_pair's_order": {"agree": 3, "disagree": 0}, "mean_difference": 0.267, "mean_absolute_difference_as_percent_of_the_mean_size": 16.7, "mean_absolute_difference_in_changes_between_members_as_percent_of_their_mean_size": 38.9}, "r²SCAN against HSE06": {"on_each_member's_sign": {"disagree": 0}, "on_each_pair's_order": {"disagree": 0}, "mean_difference": -0.1, "mean_absolute_difference_as_percent_of_the_mean_size": 5.9, "mean_absolute_difference_in_changes_between_members_as_percent_of_their_mean_size": 57.1}}}, {"quantity": "the classical barrier to capturing an electron, in eV, where the level is in the gap and the curves give one under 2.5", "methods_and_checks": ["DFT, in supercells of 120 to 224 sites, with the screened hybrid HSE06, r²SCAN with 1/ε∞ of exact exchange (DD-r²SCAN), the middle-range hybrid HISS and plain r²SCAN. Each has its own band edges and its own curves, along the line between the two charges' minima. A small v is a vacancy. These missed their lab check: half of 16 in HSE06 were 0.12 to 2.3 eV where the measured activation energy is under 0.09, so a high one doesn't show that the real capture is slow."], "members": [{"member": "(+1/0)", "note": "HSE06's is over 2.5."}, {"member": "(0/-1)", "note": "-1 is never the stable charge. HSE06's, DD-r²SCAN's, HISS's and r²SCAN's rest on an extended curve."}, {"member": "(-1/-2)", "note": "-1 is never the stable charge.", "HSE06": 0.07, "DD-r²SCAN": 0.0, "HISS": 0.01}]}]}